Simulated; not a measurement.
{"formula": "SrCa2P2", "space_group": "P-3m1", "property": "point defect", "of": {"defect": "O on P's site"}, "method": {"name": "r²SCAN+rVV10 supercell at one k-point, searched from several starting structures in PBEsol, corrected for its size, and set against HSE06's band edges", "program": "VASP 6.6.1, with our DFT code for the band edges and the permittivity, and pydefect 0.10.1 for the correction"}, "notes": ["Charges from +1 to −1 were calculated, in a supercell of 50 atoms whose images lie 11.0 Å apart. There, at one mean-value k-point, away from Γ, VASP relaxed 14 defect structures with PBEsol, and then, with r²SCAN+rVV10, the best at each charge that the defect held. A relaxation stops, often at its first step in the second functional, once it is predicted to gain under 4 meV more in the first or 8 meV in the second, and that gain is counted. One that runs out of steps may have up to 50 meV left. The size correction (after Kumagai and Oba) uses a static permittivity of 12.0 to 14.9 by axis.", "Only the nearest neighbours are listed, so longer bonds may be left out.", "The remaining notes are on the crystal's structure and ground state.", "The gap in r²SCAN+rVV10 is typically 20 to 30% too narrow, by our tests."], "values": {"host_band_gap_eV": 2.32, "stable_charges": [1, 0], "transition_levels": [{"charges": "+1/0", "above_valence_band_eV": 1.81, "below_conduction_band_eV": 0.51}], "formation_energy_with_fermi_level_at_valence_band_top_eV": {"+1": -0.15, "0": 1.66, "-1": 4.07}, "formation_energy_with_fermi_level_in_mid_gap_eV": 1.01, "growth_for_these_energies": {"favours_the_defect": "most", "chemical_potentials_from_elements_at_0_K_eV": {"O": -6.95, "P": -3.33}, "in_equilibrium_with": ["elemental Sr", "solid Ca₅P₃ (structure by analogy)", "solid Sr₂Ca₂P₂O from Alexandria"]}, "unpaired_electrons": {"+1": 0, "0": 1}, "capture_of_a_carrier": {"charge_before": 0, "captures": "hole", "zero_phonon_line_eV": 1.81, "relaxation_energy_eV": 0.65, "mean_phonon_energy_meV": 30, "huang_rhys_factor": 21.8, "classical_barrier_to_nonradiative_capture_eV": 0.52, "emission_peak_if_radiative_eV": 1.16, "emission_width_at_300_K_eV": 0.45}}, "structure": {"cell": {"a": 4.689, "c": 7.435}, "sites": [["Sr", "1a", 0, 0, 0], ["Ca", "2d", "1/3", "2/3", 0.3532], ["P", "2d", "1/3", "2/3", 0.7555]], "relaxed_in": "r²SCAN+rVV10", "starting_structure": "a calculated one from the Alexandria database"}, "ground_state": {"method": "r²SCAN+rVV10", "program": "our DFT code", "energy_above_hull_meV_per_atom": 0, "magnetic_order": "none"}, "notes_on_the_results": {"notes": ["Aligned by the mean electrostatic potential, HSE06's valence-band top lies 0.24 eV below r²SCAN+rVV10's, and its conduction-band bottom 0.15 eV above r²SCAN+rVV10's, whose gap is 1.93 eV with the supercell's settings. Unless it is said below, a deep level stays put while those edges move, so its depth changes by that edge's shift.", "No negative state was found to be stable in the gap (though the crossing (0/−1) lies only 0.09 eV inside the conduction band).", "At a charge of +1, it has 4 Ca at 2.31 Å, where P had 4 Ca at 2.83 to 2.99 Å and 3 Sr at 3.26 Å (of which 3 Sr are now 4.17 to 4.22 Å away), and lies 1.0 Å off the site. At a charge of 0, with one unpaired electron and 47% of the atoms' spin on one O and three Sr, it has 4 Ca at 2.22 to 2.25 Å, where P had 4 Ca at 2.83 to 2.99 Å and 3 Sr at 3.26 Å (of which 3 Sr are now 4.38 to 4.45 Å away), and lies 1.4 Å off the site.", "At a charge of 0 the defect can capture a hole from the valence-band top, which frees 1.81 eV. The atoms then move, by 4.0 amu^½ Å in mass-weighted distance, and give 0.65 eV to phonons, so the emission peaks at 1.16 eV. Of that relaxation, 0.14 eV is the correction for the cell's size, mostly for the ions' polarisation beyond it. The motion and its forces are only those within the cell. By the forces that set off that motion, the phonons' mean energy is 30 meV, and so the Huang–Rhys factor is 22. That makes the band 0.33 eV wide at half its height in the cold, and 0.45 eV at 300 K. The two states' parabolas cross 0.52 eV up, which is the classical barrier to capture without light. Any error in HSE06's gap passes into these energies. Stiff modes rule the phonons' mean energy, so the Huang–Rhys factor is a lower bound. In our tests in GaN, this method's emission peaks were 0.15 to 0.9 eV too low.", "O₂ is taken as no richer than at 1000 K and 1 bar, and all else is at 0 K. With the Fermi level less than 0.15 eV above the valence-band top its energy is below zero, so it would form until it had pushed the Fermi level back."], "on_the_method": {"known_error": "Twenty donors' levels were 0.15 eV from measured ones on average, but the seven deeper than 0.1 eV were 0.4 off and the worst 1.4; formation energies were 0.5 eV off for Schottky and Frenkel pairs, nearly all in halides, and a like calculation of neutral oxygen vacancies was 0.8 eV off."}}, "run_times": {"this_property": ["Our DFT code, r²SCAN single point, 2 runs (5 atoms): 5 s (75 k-points) and 7 s (320 k-points) on 4 vCPUs (AMD EPYC).", "Our DFT code, r²SCAN single point with band energies, 2 runs (5 atoms, 75 k-points): 5 s (bands at 21 k-points) and 9 s (bands at 68 k-points) on 4 vCPUs (AMD EPYC).", "Our DFT code, HSE06 single point with band energies (5 atoms, 75 k-points, bands at 4 k-points): 29 s on 16 vCPUs (AMD EPYC).", "Our DFT code, r²SCAN single point with band energies (5 atoms, 144 k-points, bands at 4 k-points): 7 s on 4 vCPUs (AMD EPYC).", "Our DFT code, r²SCAN DFPT Γ-point phonons, permittivity and Born charges with their ground state (5 atoms, 144 k-points, further k-points of its own for the field's response): 12 s on 16 vCPUs (AMD EPYC).", "pydefect, finite-size charge corrections, 15 runs: 2 to 3 s each on 4 vCPUs (AMD EPYC), summing to 35 s.", "Its runs, timed or not, include those on the perfect crystal, and any on an element, but not those behind its hull of competing phases."]}}